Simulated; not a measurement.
{"material": "amorphous In₅₂Sn₃₆Ge₁₂ oxide", "nominal_atomic_percent": {"Ge": 4.38, "In": 18.98, "O": 63.5, "Sn": 13.14}, "how_its_cells_were_made": "The learned potential PET-MAD-S 1.6 cooled 6 melts of about 99 atoms (starting temperature 3500 to 4100 K) at 78 to 91 K/ps, with its pressure corrected to DFT's, to 45% of their starting temperature, and then to 300 K in a few ps. VASP, in r²SCAN+rVV10 without spin, then relaxed each glass's atoms and volume at 0 K. Springs kept the hot anions from pairing. So fast a quench leaves more disorder than a real glass has, and the composition may really crystallise or unmix.", "cell": "Number 3 of 6. One cell's values scatter about the glass's.", "atoms_in_the_cell": {"Ge": 4, "In": 18, "O": 61, "Sn": 13}, "structure": {"method": "A learned potential's quench, last relaxed in r²SCAN+rVV10 by our DFT code.", "cubic_cell_side_angstrom": 10.879, "positions_angstrom": {"Ge": [[6.61, 2.55, 4.76], [7.63, 5.45, 2.3], [0.51, 10.25, 1.16], [2.68, 9.35, 9.89]], "In": [[7.94, 0.56, 9.5], [6.19, 10.82, 1.45], [10.86, 0.77, 7.15], [4.61, 4.63, 0.64], [3.02, 3.44, 3.96], [2.89, 7.48, 1.44], [10.47, 8.86, 8.99], [7.24, 6.16, 8.58], [6.59, 8.41, 3.54], [5.02, 8.76, 6.95], [3.35, 10.21, 3.66], [5.37, 3.28, 7.91], [0.76, 4.51, 1.63], [5.65, 8.08, 10.62], [10.09, 7.64, 3.54], [10.07, 3.96, 4.51], [3.76, 6.12, 8.24], [1.84, 9.12, 6.7]], "O": [[7.45, 6.94, 10.46], [10.76, 0.44, 10.83], [7.14, 8.83, 1.53], [9.99, 2.8, 1.41], [6.87, 4.3, 1.16], [1.62, 2.83, 0.4], [2.64, 7.47, 9.53], [6.74, 9.91, 7.11], [7.81, 0.98, 0.75], [1.04, 5.31, 5.8], [3.81, 1.73, 8.05], [9.42, 5.98, 4.85], [5.58, 1.91, 6.04], [7.07, 1.68, 3.28], [4.88, 5.06, 6.76], [8.57, 7.32, 7.32], [1.37, 9.8, 8.63], [10.13, 9.23, 1.94], [0.7, 2.25, 8.51], [8.8, 1.0, 7.49], [0.86, 6.44, 2.96], [10.14, 9.63, 7.0], [1.41, 8.96, 0.36], [5.33, 9.99, 3.11], [2.07, 4.9, 8.53], [7.28, 4.27, 7.88], [0.49, 7.18, 8.03], [8.88, 6.67, 1.99], [2.82, 8.25, 3.41], [0.96, 3.6, 3.45], [3.51, 1.37, 4.07], [3.09, 7.44, 6.42], [5.83, 7.59, 5.37], [3.92, 9.05, 0.41], [10.09, 4.68, 7.65], [6.26, 1.72, 9.0], [1.63, 0.26, 6.08], [0.52, 7.96, 5.32], [8.1, 3.12, 5.53], [8.77, 9.52, 9.89], [2.71, 3.08, 6.04], [2.16, 5.73, 0.6], [8.51, 4.15, 3.09], [1.81, 0.17, 2.18], [4.85, 1.38, 0.62], [3.61, 3.35, 1.95], [10.61, 2.69, 6.11], [5.6, 3.87, 4.16], [6.52, 6.29, 3.33], [2.81, 0.34, 10.31], [3.87, 10.07, 5.76], [3.53, 5.54, 4.07], [8.94, 2.55, 9.54], [8.47, 8.8, 4.46], [3.97, 9.71, 8.56], [6.15, 10.17, 10.22], [10.74, 4.63, 10.54], [5.51, 7.35, 8.52], [4.82, 4.65, 9.48], [10.35, 7.35, 10.45], [4.81, 6.61, 1.1]], "Sn": [[5.34, 5.68, 4.95], [8.06, 2.64, 1.74], [1.18, 3.75, 7.18], [4.7, 0.55, 9.48], [3.54, 1.19, 6.13], [10.74, 2.5, 10.39], [8.78, 8.16, 0.54], [0.99, 6.12, 9.8], [2.92, 1.57, 1.08], [8.81, 3.05, 7.51], [10.3, 6.4, 6.58], [2.05, 6.74, 4.65], [8.33, 9.14, 6.42]]}}, "density": {"method": "The volume that VASP's r²SCAN+rVV10 gave after the learned potential's quench.", "known_error": "It was 4% from the measured density (root mean square) in 45 oxide glasses and dense films.", "g_per_cm3": 6.29}, "thermal_conductivity": {"method": "Calculated by the harmonic theory of Allen and Feldman, in r²SCAN+rVV10 without spin, by our plane-wave PAW DFT code. That relaxed the cell's atoms again at its volume, to 0.003 eV/Å, and found its force constants by perturbation theory, at 500 eV and Γ. They were interpolated to 4×4×4 wavevectors, with the long-ranged forces of the Born charges. A mode's diffusivity sums its couplings to the others by the heat flux, and we gave that sum's delta function a Gaussian's standard deviation of 1.1 meV, which is four spacings of the lower half of the modes. The modes have Bose–Einstein statistics, and the structure is frozen at every temperature. Anharmonicity, the long free paths of sound waves, any electrons' heat and a film's interfaces are left out.", "known_error": "It usually reads low, and it failed its check on films. For about 55 bulk oxide glasses at room temperature, it gave a median 0.8 of the measured value, and 0.65 to 1.1 for eight in ten. About a quarter of those were measured as diffusivities, which we multiplied by our own heat capacities. For 19 oxide and nitride films the median was 0.8 too, but that range was 0.5 to 1.6, and it predicted the changes between one laboratory's films no better than assuming none. In–Zn and In–Ga–Zn oxides read 0.45 to 0.75, and no oxide of Hf or Zr could be checked. Other temperatures are nearly unchecked, and the cold values can be much lower still, as Si₃N₄'s was at 100 K.", "at_300_k_w_per_m_k": 0.704, "along_x_y_and_z_at_300_k_w_per_m_k": [0.677, 0.745, 0.689], "by_temperature_w_per_m_k": {"100 K": 0.394, "150 K": 0.515, "200 K": 0.6, "250 K": 0.661, "300 K": 0.704, "400 K": 0.756, "500 K": 0.786, "600 K": 0.803}}, "dielectric_response": {"method": "Perturbation theory in r²SCAN+rVV10 by our DFT code, on a shifted 2×2×2 mesh, with the ions' part from the harmonic modes at Γ. One soft mode can dominate that part in a cell.", "known_error": "These weren't themselves checked against measurements. In 356 oxide cells both constants were a median 2% above those of a method in VASP, whose static constant erred by about 25% against measured oxides. That one was 1.6 to 1.8 times too high for five of nine films with much La or Zr, and only 0.4 to 0.6 of the four highest measured constants, those of Nb₂O₅, SrTa₂O₆, LaLuO₃ and a bismuth borate.", "electronic_dielectric_constant": 4.13, "static_dielectric_constant": 14.2, "mean_born_charges_e": {"Ge": 3.56, "In": 3.29, "O": -2.05, "Sn": 3.97}}, "run_times": ["r²SCAN+rVV10 relaxation, perturbation theory with a field and Allen–Feldman sums in our DFT code (96 atoms): 585 s on 16 vCPUs (AMD EPYC)."]}